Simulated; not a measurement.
{"formula": "YMnAlO5", "space_group": "Pbam", "property": "surface energy and band edges", "of": {"face": "(1 0 1)", "termination": "half a plane of O, with half a plane of Al at 0.50 Å, half a plane of Al at 1.44 Å, YO4 at 1.63 Å, half a plane of O at 1.95 Å and 2 Mn at 2.08 Å beneath it as cut"}, "method": {"name": "r²SCAN+U (U = 1.7 eV on Mn) on a slab, with HSE06 for the band edges that are marked so", "program": "dft", "known_error": "Magnets with a gap are untested, and on ten faces of other crystals ionisation energies were on average 0.8 eV too low in r²SCAN and 0.4 eV off in HSE06, and up to 1.7 and 1.1 too low. No slab in those tests had a U."}, "notes": ["The slab was started in the crystal's magnetic order, and no other was tried at the face.", "The band edges are the crystal's own, and leave out the face's states in the gap.", "The moments are sizes, for each element's outermost atoms, however deep those lie. Each is within a sphere whose radius is about 0.4 of its atom's shortest bond, so a change in that bond at the face changes the value by that alone.", "The cut isn't flat, but goes round some atoms.", "With a U, the d or f electrons at a face may have several states, and no other was sought.", "The slab is bare and stoichiometric. A learned potential (PET-OMat) chose its cut and starting positions, from which r²SCAN+U relaxed it, with its middle held. A reconstruction may have been missed.", "The remaining notes are on the crystal's structure and ground state.", "In our tests on oxides, the gap in r²SCAN with a U missed measured ones by 0.5 eV on average, and was about as often too wide as too narrow.", "r²SCAN+U can choose the wrong magnetic order, or give one to a crystal that really has none."], "structure": {"cell": {"a": 7.208, "b": 8.365, "c": 5.587}, "sites": [["Y", "4g", 0.1339, 0.331, 0], ["Mn", "4e", 0, 0, 0.2551], ["Al", "4h", 0.1067, 0.6419, 0.5], ["O", "4f", 0, 0.5, 0.2797], ["O", "4g", 0.1614, 0.0557, 0], ["O", "4h", 0.1587, 0.0704, 0.5], ["O", "8i", 0.1041, 0.791, 0.2521]], "relaxed_in": "r²SCAN+U (U = 1.7 eV on Mn)", "starting_structure": "a guess, made by putting other elements into another crystal's structure, and relaxing or resizing it with learned potentials", "slab": {"atoms": 320, "thickness_A": 22.1, "surface_cell": {"a": 12.37, "b": 12.37, "gamma": 94.9}}}, "values": {"surface_energy_J_per_m2": 1.65, "ionisation_energy_eV": 6.83, "electron_affinity_eV": 4.21, "ionisation_energy_hse06_eV": 7.59, "electron_affinity_hse06_eV": 3.81, "gap_at_face_eV": 1.08, "filled_surface_states_above_valence_top_eV": 0.8, "empty_surface_states_below_conduction_bottom_eV": 0.75, "tensile_surface_stress_averaged_over_directions_N_per_m": 1.2, "outer_atoms_move_out_from_slab_middle_A": {"O": -0.12}, "moment_within_spheres_of_topmost_atoms_μB": {"Mn": 2.48}, "their_moment_within_spheres_in_the_crystal_μB": {"Mn": 2.57}}, "ground_state": {"method": "r²SCAN+U", "program": "dft", "energy_above_hull_meV_per_atom": 0, "magnetic_order": "antiferromagnetic"}, "notes_on_the_results": {"notes": ["Relaxing forms new Al–O bonds of 1.84 Å in place of severed ones.", "The cut breaks 10.5 Y–O (2.32 to 2.44 Å), 5.2 Mn–O (1.88 to 1.90 Å) and 3.9 Al–O (1.79 to 1.86 Å) bonds per nm², for the two new faces together."]}, "run_times": {"this_property": ["The learned potential PET-OMat, first guess at the structure, which DFT may not use (64 atoms): 16 s on 4 vCPUs (Intel Xeon).", "The learned potential PET-OMat, screening and relaxations of candidate slabs, 6 runs: from 9 s (at most 96 atoms) to 12 min (at most 200 atoms, 8 faces) on 16 vCPUs, summing to 23 min.", "r²SCAN+U relaxation in a fixed cell, 5 runs (spin-polarised, cell with vacuum): from 97 s (128 atoms, 4 k-points, 6 steps) to 7.9 min (192 atoms, 4 k-points, 6 steps) on 16 vCPUs (AMD EPYC), summing to 21 min.", "r²SCAN+U relaxation in a fixed cell (320 atoms, 4 k-points, spin-polarised, cell with vacuum, 6 steps): 9.6 min on 32 vCPUs (Intel Xeon).", "r²SCAN+U single point, 12 runs (spin-polarised): from 22 s (64 atoms, 16 k-points) to 10 min (320 atoms, 4 k-points, cell with vacuum) on 16 vCPUs, summing to 24 min.", "r²SCAN+U single point with band energies, 4 runs (spin-polarised): from 50 s (64 atoms, 12 k-points, bands at 1 k-point) to 28 min (320 atoms, 4 k-points, bands at 14 k-points, cell with vacuum) on 16 vCPUs (AMD EPYC), summing to 41 min.", "HSE06 single point with band energies (64 atoms, 12 k-points, bands at 4 k-points, spin-polarised): 1.8 min on 32 vCPUs (AMD EPYC).", "HSE06 single point, 3 runs (spin-polarised, cell with vacuum): from 4.9 min (192 atoms, 1 k-point) to 9.8 min (128 atoms, 4 k-points) on 16 vCPUs, summing to 25 min.", "Together these used 42 vCPU-hours.", "These runs were for 3 cuts of its faces together."]}}